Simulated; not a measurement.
{"formula": "Ba2Ag(PO4)2", "space_group": "C2/m", "property": "infrared spectrum", "method": {"name": "r²SCAN, from the harmonic vibrations at Γ and the Born charges, with those charges from Berry phases, and with the electronic permittivity in HSE06", "program": "dft", "known_error": "In our tests of r²SCAN on 200 measured infrared and Raman lines of 41 crystals, half of the frequencies were within 1.6% and nine in ten within 7%, soft ones worst, but no intensity was compared with a measurement; none of those tests was on a magnet."}, "notes": ["In our tests HSE06's electronic permittivity was 5% below the measured one in MnO, and 7 to 25% below PBEsol+U's in four oxides.", "By symmetry, the optical modes are 11Ag + 7Bg, seen in Raman spectra alone; and 7Au + 11Bu, seen in infrared spectra alone.", "Only a few kinds of bond are examined in naming a mode's motion, so it may also stretch others.", "The magnetic order has less symmetry than the atoms, and the modes are averaged over its domains, so any splitting that it causes is left out.", "The lines are at their harmonic, transverse frequencies. Stability away from Γ wasn't calculated. Intensities are areas, averaged over directions and for a mole of the formula as it's written. A relative one has the largest as 100, and is null where symmetry forbids the line. Brackets give the direction of the field that is absorbed. Only the main shares of the kinetic energy are given.", "The remaining notes are on the crystal's structure and ground state.", "r²SCAN can choose the wrong magnetic order, or give one to a crystal that really has none."], "caution": "The crystal's structure or ground state is in some doubt; see the notes after the results.", "structure": {"cell": {"a": 12.289, "b": 5.302, "c": 6.878, "beta": 104.54}, "sites": [["Ag", "2a", 0, 0, 0], ["Ba", "4i", 0.3281, 0, 0.2878], ["P", "4i", 0.3589, 0, 0.7936], ["O", "4i", 0.242, 0, 0.6457], ["O", "4i", 0.4514, 0, 0.6829], ["O", "8j", 0.1348, 0.2649, 0.067]], "relaxed_in": "r²SCAN", "starting_structure": "a calculated one, made by putting other elements into a structure from the Materials Project or the Crystallography Open Database and relaxing it with the learned potential PET-OMat"}, "values": {"infrared_active_lines": 18, "strongest_line_cm-1": 913, "its_intensity_km_per_mol": 3027, "total_intensity_km_per_mol": 8384, "highest_polar_longitudinal_frequency_cm-1": 1133, "lines": [{"frequency_cm-1": 71, "symmetry": "Bg", "relative_intensity": null, "raman_active": true, "kinetic_energy": "Ba 73%, O 20%"}, {"frequency_cm-1": 91, "symmetry": "Ag", "relative_intensity": null, "raman_active": true, "kinetic_energy": "Ba 87%"}, {"frequency_cm-1": 96, "symmetry": "Bu (⊥ b)", "relative_intensity": 0, "raman_active": false, "kinetic_energy": "Ag 75%, Ba 23%"}, {"frequency_cm-1": 104, "symmetry": "Ag", "relative_intensity": null, "raman_active": true, "kinetic_energy": "Ba 85%"}, {"frequency_cm-1": 107, "symmetry": "Au (∥ b)", "relative_intensity": 1, "raman_active": false, "kinetic_energy": "Ba 42%, Ag 41%"}, {"frequency_cm-1": 117, "symmetry": "Bg", "relative_intensity": null, "raman_active": true, "kinetic_energy": "O 66%, Ba 24%"}, {"frequency_cm-1": 122, "symmetry": "Bu (⊥ b)", "relative_intensity": 2, "raman_active": false, "kinetic_energy": "Ag 37%, Ba 35%, O 25%"}, {"frequency_cm-1": 137, "symmetry": "Au (∥ b)", "relative_intensity": 3, "raman_active": false, "kinetic_energy": "O 78%", "motion": "turns PO₄ groups"}, {"frequency_cm-1": 159, "symmetry": "Bg", "relative_intensity": null, "raman_active": true, "kinetic_energy": "O 94%", "motion": "turns PO₄ groups"}, {"frequency_cm-1": 165, "symmetry": "Bu (⊥ b)", "relative_intensity": 12, "raman_active": false, "kinetic_energy": "O 49%, Ba 30%, P 17%", "motion": "shifts PO₄ groups"}, {"frequency_cm-1": 165, "symmetry": "Ag", "relative_intensity": null, "raman_active": true, "kinetic_energy": "O 64%, P 23%", "motion": "shifts PO₄ groups"}, {"frequency_cm-1": 181, "symmetry": "Au (∥ b)", "relative_intensity": 0, "raman_active": false, "kinetic_energy": "O 98%", "motion": "turns PO₄ groups"}, {"frequency_cm-1": 186, "symmetry": "Bu (⊥ b)", "relative_intensity": 8, "raman_active": false, "kinetic_energy": "O 65%, Ba 15%"}, {"frequency_cm-1": 191, "symmetry": "Ag", "relative_intensity": null, "raman_active": true, "kinetic_energy": "O 69%, P 18%"}, {"frequency_cm-1": 230, "symmetry": "Bg", "relative_intensity": null, "raman_active": true, "kinetic_energy": "O 90%", "motion": "turns PO₄ groups"}, {"frequency_cm-1": 248, "symmetry": "Ag", "relative_intensity": null, "raman_active": true, "kinetic_energy": "O 80%, P 18%"}, {"frequency_cm-1": 268, "symmetry": "Au (∥ b)", "relative_intensity": 16, "raman_active": false, "kinetic_energy": "O 66%, Ag 29%"}, {"frequency_cm-1": 285, "symmetry": "Bu (⊥ b)", "relative_intensity": 4, "raman_active": false, "kinetic_energy": "O 51%, Ag 37%"}, {"frequency_cm-1": 401, "symmetry": "Ag", "relative_intensity": null, "raman_active": true, "kinetic_energy": "O 98%", "motion": "bends PO₄ groups"}, {"frequency_cm-1": 423, "symmetry": "Bg", "relative_intensity": null, "raman_active": true, "kinetic_energy": "O 100%", "motion": "bends PO₄ groups"}, {"frequency_cm-1": 435, "symmetry": "Bu (⊥ b)", "relative_intensity": 0, "raman_active": false, "kinetic_energy": "O 98%", "motion": "bends PO₄ groups"}, {"frequency_cm-1": 449, "symmetry": "Au (∥ b)", "relative_intensity": 3, "raman_active": false, "kinetic_energy": "O 97%", "motion": "bends PO₄ groups"}, {"frequency_cm-1": 525, "symmetry": "Bu (⊥ b)", "relative_intensity": 12, "raman_active": false, "kinetic_energy": "O 75%, P 24%", "motion": "bends PO₄ groups"}, {"frequency_cm-1": 538, "symmetry": "Bg", "relative_intensity": null, "raman_active": true, "kinetic_energy": "O 72%, P 28%", "motion": "bends PO₄ groups"}, {"frequency_cm-1": 543, "symmetry": "Au (∥ b)", "relative_intensity": 12, "raman_active": false, "kinetic_energy": "O 66%, P 32%", "motion": "bends PO₄ groups"}, {"frequency_cm-1": 550, "symmetry": "Ag", "relative_intensity": null, "raman_active": true, "kinetic_energy": "O 80%, P 20%", "motion": "bends PO₄ groups"}, {"frequency_cm-1": 593, "symmetry": "Ag", "relative_intensity": null, "raman_active": true, "kinetic_energy": "O 79%, P 21%", "motion": "bends PO₄ groups"}, {"frequency_cm-1": 596, "symmetry": "Bu (⊥ b)", "relative_intensity": 8, "raman_active": false, "kinetic_energy": "O 76%, P 22%", "motion": "bends PO₄ groups"}, {"frequency_cm-1": 913, "symmetry": "Au (∥ b)", "relative_intensity": 100, "raman_active": false, "kinetic_energy": "O 60%, P 40%", "motion": "stretches P–O antisymmetrically"}, {"frequency_cm-1": 923, "symmetry": "Bg", "relative_intensity": null, "raman_active": true, "kinetic_energy": "O 58%, P 42%", "motion": "stretches P–O antisymmetrically"}, {"frequency_cm-1": 926, "symmetry": "Ag", "relative_intensity": null, "raman_active": true, "kinetic_energy": "O 98%", "motion": "stretches P–O symmetrically"}, {"frequency_cm-1": 927, "symmetry": "Bu (⊥ b)", "relative_intensity": 4, "raman_active": false, "kinetic_energy": "O 97%", "motion": "stretches P–O symmetrically"}, {"frequency_cm-1": 1003, "symmetry": "Bu (⊥ b)", "relative_intensity": 52, "raman_active": false, "kinetic_energy": "O 61%, P 39%", "motion": "stretches P–O antisymmetrically"}, {"frequency_cm-1": 1036, "symmetry": "Ag", "relative_intensity": null, "raman_active": true, "kinetic_energy": "O 57%, P 43%", "motion": "stretches P–O antisymmetrically"}, {"frequency_cm-1": 1084, "symmetry": "Bu (⊥ b)", "relative_intensity": 39, "raman_active": false, "kinetic_energy": "O 57%, P 43%", "motion": "stretches P–O antisymmetrically"}, {"frequency_cm-1": 1102, "symmetry": "Ag", "relative_intensity": null, "raman_active": true, "kinetic_energy": "O 58%, P 42%", "motion": "stretches P–O antisymmetrically"}]}, "ground_state": {"method": "r²SCAN", "program": "dft", "energy_above_hull_meV_per_atom": 0, "magnetic_order": "antiferromagnetic"}, "notes_on_the_results": {"notes": ["The Born charges, as means over directions and each element's atoms, are 1.88 for Ag, 2.68 for Ba, 3.54 for P and −1.79 for O. A line's dipole needn't follow from the mean Born charges, since their principal values run from 0.53 to 2.92 for Ag, from 2.44 to 4.72 for P and from −3.01 to −1.16 for O.", "The remaining notes are on the crystal's structure and ground state.", "Without a U, the gap in r²SCAN of a compound with moments on an open d shell can be several times too narrow."]}, "run_times": {"this_property": ["r²SCAN finite-difference Γ-point phonons with their ground state (26 atoms, 72 k-points, spin-polarised): 39 min on 16 vCPUs (Intel Xeon).", "r²SCAN single point with Berry-phase polarisation, 40 runs (26 atoms, 144 k-points, spin-polarised): 41 s to 3.9 min each on 16 vCPUs, summing to 80 min.", "HSE06 single point (26 atoms, 24 k-points, spin-polarised): 52 s on 16 vCPUs (Intel Xeon).", "HSE06 DFPT permittivity and Born charges with their ground state (26 atoms, 24 k-points, further k-points of its own for the field's response, spin-polarised): 19 min on 32 vCPUs (Intel Xeon).", "Together these used 42 vCPU-hours."]}}